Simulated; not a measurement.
{"series": "on bare Ta(110): MCl₃ dissociates at its bond to Cl", "what_changes": "the central atom M", "about": "These values are gathered from the members' own records, and the series may have further members that aren't given here. A pair of members is compared in the methods that have both. The methods disagree on it if two put it in opposite orders, each by more than any stated margin, and it's otherwise too close to tell if one is within that margin. Signs are counted likewise. A percentage is null where the mean size is within the margin. Agreement between methods doesn't show that they're right.", "quantities": [{"quantity": "the largest rise on the whole way from the reactants to the products, any desorption included, in eV", "methods_and_checks": ["Plane-wave PAW DFT on slabs in the DFT code, with no zero-point terms. A learned potential proposed the structures, r²SCAN+rVV10 converged them, and any other method is a single point on those. This sort of step missed our check against measurements. Against 10 barriers from the gas to the dissociation of H₂, CH₄ and NH₃ on elemental metals, derived from experiments, r²SCAN+rVV10 was off by 0.34 eV on average (55% of their mean size), and too low in 9. Of 24 differences over 0.3 eV between those cases, r²SCAN+rVV10 had the right sign in 24, and was off by 0.26 eV (35%) on average. Most of the references are for a rigid face, where ours relaxes. That of H₂ on Ru is on the way in from the gas, where ours is a later saddle. No precursor was checked. RPBE has no dispersion term, so can put a state that dispersion binds, as it does a large adsorbed molecule, far too high. The methods' agreement is therefore also counted without it."], "members": [{"member": "Al (monomer)", "note": "No saddle was found. Its own record lists a doubt.", "r²SCAN+rVV10": 0.0}, {"member": "B", "r²SCAN+rVV10": 0.05, "rev-vdW-DF2": 0.08, "RPBE": 0.12}]}, {"quantity": "the reaction energy, in eV", "methods_and_checks": ["Plane-wave PAW DFT on slabs in the DFT code, with no zero-point terms. A learned potential proposed the structures, r²SCAN+rVV10 converged them, and any other method is a single point on those. This sort of step missed our check against measurements. Against 10 barriers from the gas to the dissociation of H₂, CH₄ and NH₃ on elemental metals, derived from experiments, r²SCAN+rVV10 was off by 0.34 eV on average (55% of their mean size), and too low in 9. Of 24 differences over 0.3 eV between those cases, r²SCAN+rVV10 had the right sign in 24, and was off by 0.26 eV (35%) on average. Most of the references are for a rigid face, where ours relaxes. That of H₂ on Ru is on the way in from the gas, where ours is a later saddle. No precursor was checked. RPBE has no dispersion term, so can put a state that dispersion binds, as it does a large adsorbed molecule, far too high. The methods' agreement is therefore also counted without it."], "members": [{"member": "Al (monomer)", "note": "Its own record lists a doubt.", "r²SCAN+rVV10": -3.68, "rev-vdW-DF2": -3.19, "RPBE": -2.24}, {"member": "B", "r²SCAN+rVV10": -4.2, "rev-vdW-DF2": -3.57, "RPBE": -2.38}], "agreement": {"margin": 0.03, "all methods but RPBE": {"on_each_member's_sign": {"agree": 2, "disagree": 0}, "on_each_pair's_order": {"agree": 1, "disagree": 0}}, "all methods": {"on_each_member's_sign": {"agree": 2, "disagree": 0}, "on_each_pair's_order": {"agree": 1, "disagree": 0}}, "rev-vdW-DF2 against r²SCAN+rVV10": {"on_each_member's_sign": {"agree": 2, "disagree": 0}, "on_each_pair's_order": {"agree": 1, "disagree": 0}, "mean_difference": 0.56, "mean_absolute_difference_as_percent_of_the_mean_size": 14.2, "mean_absolute_difference_in_changes_between_members_as_percent_of_their_mean_size": 26.9}, "RPBE against r²SCAN+rVV10": {"on_each_member's_sign": {"agree": 2, "disagree": 0}, "on_each_pair's_order": {"agree": 1, "disagree": 0}, "mean_difference": 1.63, "mean_absolute_difference_as_percent_of_the_mean_size": 41.4, "mean_absolute_difference_in_changes_between_members_as_percent_of_their_mean_size": 73.1}}}]}